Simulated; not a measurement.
{"formula": "RbCuSe4", "space_group": "P2_12_12_1", "property": "refractive index and optical absorption", "method": {"name": "r²SCAN+rVV10 by independent particles, moved to HSE06's gap, without excitons, local fields, phonons or spin–orbit coupling", "program": "dft", "known_error": "In our tests on 54 crystals with direct gaps over 1.2 eV, it missed the refractive index measured below the gap by 3% on average, while Abbe numbers were about a quarter too high, and absorption near the edge was often only half the measured."}, "notes": ["Local fields, which are strong in a molecule or a molecular ion, would lower the index most along its bonds, and can halve the birefringence.", "The onsets share the error of HSE06's gap. In our tests on 80 compounds of Cu or Ag, HSE06 missed the measured gap by 0.35 eV on average, and was usually too narrow.", "Coordinates of k are in the reciprocal axes of the conventional cell.", "The remaining notes are on the crystal's structure and ground state.", "r²SCAN+rVV10 puts Cu's and Ag's filled d levels too high, so such a compound's gap is typically 0.6 to 1.1 eV too narrow, and can close."], "structure": {"cell": {"a": 5.505, "b": 8.757, "c": 13.198}, "sites": [["Rb", "4a", 0.177, 0.0567, 0.3368], ["Cu", "4a", 0.0282, 0.1394, 0.0675], ["Se", "4a", 0.083, 0.5855, 0.928], ["Se", "4a", 0.142, 0.6905, 0.5986], ["Se", "4a", 0.1567, 0.3597, 0.8285], ["Se", "4a", 0.1605, 0.8817, 0.1003]], "relaxed_in": "r²SCAN+rVV10", "starting_structure": "a calculated one from the Materials Project"}, "values": {"refractive_index_at_long_wavelengths": 2.79, "electronic_permittivity": 7.78, "refractive_index_at_589_nm": 3.18, "refractive_index_at_589_nm_by_polarisation": {"along a": 3.57, "along b": 3.41, "along c": 2.74}, "birefringence_at_long_wavelengths": 0.762, "birefringence_at_589_nm": 0.828, "abbe_number": null, "onset_of_direct_absorption_at_1_per_μm_eV": 1.89, "onset_above_band_gap_eV": 0.06, "onset_of_direct_absorption_at_10_per_μm_eV": 2.0, "direct_absorption_at_589_nm_per_μm": 17, "efficiency_of_an_ideal_solar_cell_0.5_μm_thick_by_direct_absorption_percent": 24.7}, "ground_state": {"method": "r²SCAN+rVV10", "program": "dft", "energy_above_hull_meV_per_atom": 0, "magnetic_order": "none"}, "notes_on_the_results": {"notes": ["Every transition is moved up by 0.63 eV, which makes the least direct gap 1.84 eV, as in HSE06. That is also its band gap.", "The transition across r²SCAN+rVV10's least direct gap, at the zone-boundary point k = (0.5, 0, 0), is weak: its Kane energy 2|p|²/m is 0.14 eV, as a mean over polarisations (0.04 along a, 0.04 along b and 0.33 along c). Several states lie at each end, and the Kane energy is summed over those at one end. The first transition at that point whose mean Kane energy is 1 eV or more lies 0.17 eV higher.", "The polarisations' onsets lie close together: their spread, from where one reaches 1 per μm to where all do, is 0.07 eV.", "Up to 9 eV, the mean ε₂, smoothed by 0.1 eV, has peaks of 11 at 3.1 eV, 5.2 at 5.4 eV and 6.2 at 7.5 eV.", "Light of 589 nm lies above the direct gap, so the index there is the real part of a complex one, which we haven't tested and which can change fast with the wavelength. The mean index doesn't rise from 656 nm to 486, where it is 3.54 and 3.46, so it has no Abbe number.", "Sunlight (AM1.5G) offers 18.7 mA/cm² above the band gap of 1.84 eV, of which a film 500 nm thick on a mirror, with no reflection at its front, absorbs 17.5. With only the radiative loss of a perfect absorber with that gap, a film's efficiency would be 24.7%."]}, "run_times": {"this_property": ["HSE06 single point with band energies (24 atoms, 30 k-points, bands at 6 k-points): 71 s on 32 vCPUs (AMD EPYC).", "r²SCAN+rVV10 single point with independent-particle optics (24 atoms, 36 k-points, 18-point k-mesh for the optics, 298 bands, k·p interpolation between the k-points): 69 s on 16 vCPUs (AMD EPYC).", "r²SCAN+rVV10 single point with independent-particle optics (24 atoms, 36 k-points, 1 k-point for the optics, 37 empty bands): 46 s on 16 vCPUs (AMD EPYC).", "Together these used 69 vCPU-minutes."]}}